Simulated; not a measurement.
{"material": "amorphous Y₀.₈Si₀.₂O₁.₆ on 4H-SiC", "family": "amorphous insulators on GaN and silicon carbide", "design": {"channel": "4H-SiC", "host": "Y", "guest": "Si", "share": 0.2, "nitrogen": 0}, "what": "one cell of amorphous Y₀.₈Si₀.₂O₁.₆", "formula": "Y32O64Si8", "method": "Quenched from the melt with the learned potential PET-MAD, which also gave the vibrations, and relaxed with its cell in r²SCAN (our DFT code). The gap with vibrations is from one snapshot, so its difference from the gap at rest is noisy. A gap is at Γ. It passes over one filled level for every 20 anions, and up to as many empty ones that are spread over fewer than ten atoms. The optical permittivity is from r²SCAN in VASP.", "check_against_measurements": {"summary": "Barriers for holes were compared with 18 photoemission values from three groups, mostly of simple oxides on GaN. A change of insulator within one group's values was 0.63 eV off, against 1.03 eV for predicting no change, but among the metal oxides alone it was hardly better than predicting no change. Barriers for electrons failed the same check (1.6 eV off, no better than no change), and oxynitrides, the interface's own dipole and the other properties are unchecked.", "properties": {"barrier for holes": {"bar": "missed, with an error in a change of 0.63 eV, where 0.5 was allowed and predicting no change gives 1.03", "least_change_taken_as_resolved": "0.65 eV"}}, "failed": {"barrier for electrons": "an error in a change of 1.63 eV, against a bar of 0.50 and 1.60 for predicting no change"}}, "known_limit": "Against 12 measured cases on GaN and SiC, ten of this method's conduction edges were within about 0.8 eV, as often high as low. MgO's was about 3 eV too low, and that of an oxide of Al and Ti 1.5 eV too high. So a change in the barrier for electrons between insulators was no better than predicting none.", "caveats": ["By our own rule, a cell is partly crystallised if its cations' strongest Bragg peak is over half a perfect crystal's. Glassy ones have 0.15 to 0.4 of it, and some lie between.", "The hybrid's gaps of these glasses can miss those of real films by about 2 eV either way. Silica's is 9.9 eV against a measured 8.9 (Afanas'ev and Stesmans, 2000), and MgO's barriers on GaN are 2.3 eV for holes and 0.1 for electrons, against a measured 1.2 and 2.8 (Supardan and colleagues, 2019)."], "quench_ps": 13.8, "partly_crystallised": false, "density_g_cm3": 4.431, "optical_permittivity_zz": 3.385, "gap_ev": {"r2scan": 4.294, "hse06": 5.314, "dielectric_dependent_pbe0": 6.459, "dielectric_dependent_pbe0_with_vibrations": 6.238}, "cations": {"Si": {"anions_around": 4.0, "median_bond_angstrom": 1.635}, "Y": {"anions_around": 6.438, "median_bond_angstrom": 2.307}}, "largest_force_left_ev_angstrom": 0.044, "structure_from_learned_potential": {"lattice_angstrom": [[11.552, 0.0, 0.0], [0.0, 11.552, 0.0], [0.0, 0.0, 11.552]], "sites_fractional": [["Si", 0.5126, 0.8228, 0.3999], ["O", 0.948, 0.0964, 0.213], ["O", 0.7144, 0.3835, 0.8608], ["Y", 0.5495, 0.6905, 0.6678], ["Y", 0.7073, 0.9326, 0.5326], ["O", 0.0777, 0.3524, 0.1141], ["O", 0.5759, 0.1015, 0.5739], ["Y", 0.8918, 0.3713, 0.7826], ["O", 0.4192, 0.91, 0.3435], ["O", 0.2357, 0.9116, 0.1627], ["O", 0.9396, 0.6589, 0.4613], ["Y", 0.8258, 0.1935, 0.3343], ["O", 0.27, 0.8192, 0.5733], ["O", 0.0803, 0.5515, 0.2355], ["Y", 0.7229, 0.2394, 0.0008], ["Si", 0.2915, 0.2141, 0.1187], ["Y", 0.0401, 0.181, 0.063], ["O", 0.6471, 0.8491, 0.361], ["Si", 0.288, 0.691, 0.6245], ["Y", 0.8558, 0.7794, 0.7246], ["O", 0.9689, 0.894, 0.5978], ["Si", 0.7921, 0.4508, 0.1917], ["Y", 0.5591, 0.0557, 0.7719], ["O", 0.3742, 0.0154, 0.7195], ["O", 0.7008, 0.1511, 0.8414], ["O", 0.5398, 0.551, 0.8267], ["O", 0.7843, 0.7476, 0.9033], ["Y", 0.7257, 0.5667, 0.9186], ["O", 0.9744, 0.876, 0.8368], ["O", 0.0304, 0.7051, 0.0731], ["O", 0.0293, 0.9996, 0.9963], ["O", 0.2387, 0.1557, 0.5972], ["Y", 0.0633, 0.0623, 0.5964], ["Y", 0.2133, 0.7396, 0.0977], ["O", 0.7873, 0.0247, 0.3949], ["Y", 0.74, 0.9647, 0.2183], ["O", 0.619, 0.5198, 0.5848], ["O", 0.9692, 0.1941, 0.4633], ["Y", 0.8547, 0.0516, 0.8481], ["Si", 0.9845, 0.3009, 0.5541], ["O", 0.7534, 0.9539, 0.7204], ["Si", 0.0911, 0.9437, 0.8815], ["Y", 0.5409, 0.2551, 0.2388], ["Y", 0.9087, 0.8316, 0.0208], ["Y", 0.6395, 0.697, 0.2184], ["O", 0.546, 0.8254, 0.7927], ["Y", 0.5552, 0.3826, 0.7415], ["O", 0.6829, 0.3759, 0.1423], ["O", 0.386, 0.6108, 0.5619], ["Y", 0.0509, 0.5145, 0.0369], ["Y", 0.1102, 0.9955, 0.2743], ["Y", 0.8045, 0.5635, 0.5501], ["Y", 0.3475, 0.996, 0.522], ["O", 0.4922, 0.4417, 0.2724], ["O", 0.0346, 0.458, 0.8536], ["O", 0.3374, 0.6883, 0.7582], ["O", 0.8109, 0.7875, 0.1806], ["O", 0.1919, 0.1758, 0.2123], ["O", 0.2843, 0.3701, 0.7167], ["O", 0.4122, 0.1444, 0.1441], ["O", 0.1616, 0.9842, 0.4549], ["O", 0.6857, 0.1482, 0.1802], ["O", 0.2851, 0.4283, 0.3504], ["O", 0.1597, 0.6335, 0.6239], ["O", 0.3434, 0.5793, 0.1647], ["O", 0.8351, 0.5721, 0.7405], ["O", 0.7746, 0.9739, 0.0048], ["Y", 0.9433, 0.6741, 0.2707], ["O", 0.2273, 0.5752, 0.9583], ["O", 0.7242, 0.7419, 0.5941], ["Y", 0.4224, 0.6002, 0.9784], ["Y", 0.4948, 0.5112, 0.4492], ["O", 0.3901, 0.7765, 0.0146], ["O", 0.1885, 0.8533, 0.9175], ["O", 0.5061, 0.6848, 0.3648], ["O", 0.8502, 0.5107, 0.0746], ["O", 0.4723, 0.2287, 0.8048], ["O", 0.5857, 0.8739, 0.1478], ["O", 0.3396, 0.3491, 0.139], ["O", 0.641, 0.254, 0.4053], ["O", 0.0533, 0.8188, 0.31], ["O", 0.7586, 0.5571, 0.2815], ["Y", 0.1914, 0.5207, 0.7805], ["Y", 0.3625, 0.8677, 0.8397], ["O", 0.8742, 0.3845, 0.5766], ["O", 0.5118, 0.8509, 0.5394], ["O", 0.4262, 0.1757, 0.4125], ["O", 0.1236, 0.0431, 0.7884], ["Y", 0.6235, 0.8465, 0.9643], ["O", 0.8998, 0.2275, 0.9393], ["Y", 0.0871, 0.3843, 0.2957], ["Y", 0.4159, 0.9523, 0.1335], ["Y", 0.2901, 0.182, 0.7914], ["Si", 0.3569, 0.4578, 0.2308], ["O", 0.6024, 0.6486, 0.0405], ["O", 0.4829, 0.9853, 0.9455], ["O", 0.0971, 0.3696, 0.5047], ["O", 0.9957, 0.2347, 0.6803], ["Si", 0.538, 0.2101, 0.4923], ["O", 0.8828, 0.37, 0.2661], ["O", 0.2385, 0.1928, 0.9895], ["Y", 0.0804, 0.7875, 0.4956], ["Y", 0.2825, 0.3188, 0.5319], ["O", 0.4867, 0.3277, 0.559]]}, "structure_after_r2scan": {"lattice_angstrom": [[11.97, -0.212, 0.316], [-0.212, 11.384, 0.351], [0.316, 0.351, 11.282]], "sites_fractional": [["Si", 0.517, 0.814, 0.3999], ["O", 0.8676, 0.1446, 0.1627], ["O", 0.7412, 0.3864, 0.904], ["Y", 0.5504, 0.6627, 0.6742], ["Y", 0.6904, 0.9327, 0.5326], ["O", 0.0305, 0.3573, 0.1221], ["O", 0.5777, 0.1021, 0.5679], ["Y", 0.8959, 0.3822, 0.7894], ["O", 0.4343, 0.9057, 0.3395], ["O", 0.2595, 0.9045, 0.1665], ["O", 0.948, 0.6595, 0.4664], ["Y", 0.805, 0.2237, 0.3271], ["O", 0.2898, 0.7923, 0.5346], ["O", 0.0919, 0.5616, 0.2285], ["Y", 0.7491, 0.2146, 0.0206], ["Si", 0.2757, 0.2191, 0.1112], ["Y", 0.0314, 0.1917, 0.0479], ["O", 0.6482, 0.8525, 0.3603], ["Si", 0.3076, 0.6644, 0.5985], ["Y", 0.8601, 0.7835, 0.7235], ["O", 0.9984, 0.8793, 0.6084], ["Si", 0.7819, 0.4645, 0.2265], ["Y", 0.5556, 0.0784, 0.7678], ["O", 0.3821, 0.0086, 0.7106], ["O", 0.7048, 0.1906, 0.8039], ["O", 0.5548, 0.525, 0.8429], ["O", 0.7953, 0.7534, 0.9114], ["Y", 0.7241, 0.5701, 0.9334], ["O", 0.9739, 0.9149, 0.8413], ["O", 0.0264, 0.7217, 0.0731], ["O", 0.0546, 0.9934, 0.0277], ["O", 0.2491, 0.1659, 0.5902], ["Y", 0.0923, 0.0564, 0.6057], ["Y", 0.2126, 0.7256, 0.1156], ["O", 0.7698, 0.046, 0.392], ["Y", 0.7334, 0.9807, 0.2144], ["O", 0.6311, 0.4994, 0.6002], ["O", 0.9597, 0.2257, 0.4228], ["Y", 0.8487, 0.0743, 0.8046], ["Si", 0.968, 0.2897, 0.5469], ["O", 0.7337, 0.9466, 0.7283], ["Si", 0.0968, 0.9574, 0.892], ["Y", 0.5146, 0.2422, 0.2302], ["Y", 0.9073, 0.8493, 0.0258], ["Y", 0.6548, 0.7038, 0.2175], ["O", 0.5332, 0.7626, 0.8262], ["Y", 0.6012, 0.365, 0.7618], ["O", 0.7187, 0.3497, 0.1767], ["O", 0.3994, 0.5715, 0.5518], ["Y", 0.0382, 0.5313, 0.0407], ["Y", 0.1429, 0.9863, 0.2642], ["Y", 0.8076, 0.5625, 0.5532], ["Y", 0.3579, 0.9894, 0.5112], ["O", 0.4709, 0.4254, 0.2727], ["O", 0.0295, 0.4752, 0.859], ["O", 0.3445, 0.6769, 0.7374], ["O", 0.8225, 0.805, 0.2002], ["O", 0.1674, 0.1837, 0.205], ["O", 0.2612, 0.3667, 0.7331], ["O", 0.3813, 0.1383, 0.1396], ["O", 0.1796, 0.9793, 0.452], ["O", 0.6252, 0.1242, 0.154], ["O", 0.2584, 0.4132, 0.3441], ["O", 0.1809, 0.6045, 0.6077], ["O", 0.3437, 0.5805, 0.1686], ["O", 0.8344, 0.5758, 0.7449], ["O", 0.7782, 0.9997, 0.9865], ["Y", 0.9538, 0.6777, 0.2719], ["O", 0.2184, 0.5835, 0.9707], ["O", 0.7276, 0.7407, 0.6001], ["Y", 0.4355, 0.6091, 0.9827], ["Y", 0.5387, 0.4881, 0.4368], ["O", 0.3808, 0.7788, 0.0212], ["O", 0.189, 0.8597, 0.8983], ["O", 0.5152, 0.6783, 0.3624], ["O", 0.8284, 0.5571, 0.1165], ["O", 0.472, 0.2348, 0.8071], ["O", 0.6, 0.8693, 0.1323], ["O", 0.3286, 0.3528, 0.1301], ["O", 0.6272, 0.2775, 0.3968], ["O", 0.0763, 0.8103, 0.306], ["O", 0.7042, 0.5384, 0.3215], ["Y", 0.1967, 0.5241, 0.7946], ["Y", 0.3663, 0.853, 0.8356], ["O", 0.8707, 0.3779, 0.5896], ["O", 0.5137, 0.8349, 0.5441], ["O", 0.4417, 0.1521, 0.3994], ["O", 0.1349, 0.0679, 0.7995], ["Y", 0.6383, 0.8562, 0.9438], ["O", 0.9139, 0.2217, 0.9109], ["Y", 0.0751, 0.381, 0.3023], ["Y", 0.4337, 0.948, 0.1259], ["Y", 0.2948, 0.1854, 0.7874], ["Si", 0.3448, 0.4516, 0.232], ["O", 0.5995, 0.645, 0.0502], ["O", 0.4952, 0.9774, 0.9283], ["O", 0.087, 0.3612, 0.5242], ["O", 0.9617, 0.186, 0.6559], ["Si", 0.5305, 0.2104, 0.4867], ["O", 0.882, 0.4241, 0.31], ["O", 0.2275, 0.2108, 0.9809], ["Y", 0.0994, 0.7732, 0.4965], ["Y", 0.2709, 0.3541, 0.5429], ["O", 0.4687, 0.3179, 0.5508]]}, "run_times": ["r²SCAN and HSE06 on the channel's crystal in our DFT code (8 atoms): 8 s on 16 vCPUs (Intel Xeon).", "melt, quench and vibrations of the glass with PET-MAD, 6 runs (104 atoms): 2,905 to 3,006 s each on 4 vCPUs (AMD EPYC).", "r²SCAN relaxation of the glass in our DFT code, 6 runs (104 atoms): 149 to 583 s each on 16 vCPUs (AMD EPYC, Intel Xeon).", "levels of the glass in our DFT code, once with HSE06 and twice with dielectric-dependent PBE0, 6 runs (104 atoms): 224 to 432 s each on 16 vCPUs (AMD EPYC, Intel Xeon).", "melt and quench of the insulator on the channel with PET-MAD, 10 runs (271 atoms): 618 to 1,566 s each on 16 vCPUs (AMD EPYC, Intel Xeon).", "r²SCAN relaxation of the stack in our DFT code, 10 runs (367 atoms): 210 to 615 s each on 16 vCPUs (AMD EPYC, Intel Xeon)."]}